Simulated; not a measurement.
{"formula": "TiTeSe4", "space_group": "Imma", "property": "relaxed structure and formation energy", "method": {"name": "r²SCAN+rVV10", "program": "dft", "known_error": "On compounds with a large volume per atom in our tests, it missed measured formation enthalpies by 0.06 eV per atom and volumes by 1.7% on average. Its competing phases and elements may have used any of our builds. Put on one zero, their energies agreed within 0.13 meV per atom in nine of ten, but about one magnetic run in fifty ended in another state."}, "notes": ["A learned potential took the relaxation's first steps, and DFT finished it. No distortion of lower symmetry was looked for, except any that an order of spins or orbitals brings, so the crystal may be unstable against one.", "The values with spin–orbit coupling rest on a further run, with no atom moved. All the others leave it out.", "The hull is built from a list of measured and predicted phases of these elements, in the same method. Most of those were relaxed by a learned potential and then loosely by DFT, which in a few left the potential's cell as it was.", "In our tests the cohesive energies of 22 transition metals missed by 0.4 eV per atom on average, and a compound carries its elements' errors in proportion.", "A label such as Se1 counts that element's sites, in the structure's order.", "The formation energy is relative to ω-Ti (lower in r²SCAN+rVV10 than its usual form), trigonal Te and trigonal Se."], "caution": "Some of these results are doubtful; see the notes after them.", "values": {"formation_energy_eV_per_atom": -0.634, "energy_above_hull_meV_per_atom": 25, "cohesive_energy_eV_per_atom": 3.67, "band_gap_eV": 0.16, "gap_is_direct": false, "least_direct_gap_eV": 0.24, "density_g_per_cm3": 5.28, "volume_Å3_per_atom": 25.75, "magnetic_order": "none", "formation_energy_with_spin_orbit_eV_per_atom": -0.627, "band_gap_with_spin_orbit_eV": 0.15, "least_direct_gap_with_spin_orbit_eV": 0.22, "dimensions_of_bonding": 3, "is_polar": false, "nearest_neighbours_Å": {"Ti–Se": 2.58, "Te–Se": 2.75}, "neighbours": {"Ti": "6 Se at 2.58 Å [TiSe₆ octahedron]", "Te": "6 Se (2 at 2.75 and 4 at 2.77 Å) [TeSe₆ octahedron, angles 85 to 95°]", "Se1": "2 Ti at 2.58 Å and 1 Te at 2.75 Å", "Se2": "1 Ti at 2.58 Å and 2 Te at 2.77 Å"}, "shortest_distances_of_other_pairs_Å": {"Ti–Ti": 3.66}, "lowest_mixture_of_other_formulas": [{"formula": "TeSe2", "space_group": "C2", "share_of_atoms": 0.5, "formation_energy_eV_per_atom": -0.014, "structure_is_from": "the Materials Project"}, {"formula": "TiSe2", "space_group": "P-3m1", "share_of_atoms": 0.5, "formation_energy_eV_per_atom": -1.304, "structure_is_from": "the Materials Project"}], "energy_above_that_mixture_meV_per_atom": 25}, "structure": {"cell": {"a": 7.315, "b": 7.739, "c": 10.918}, "sites": [["Ti", "4c", 0.25, 0.25, 0.25], ["Te", "4a", 0, 0, 0], ["Se", "8h", 0, 0.0144, 0.2514], ["Se", "8i", 0.2292, 0.25, 0.4861]], "relaxed_in": "r²SCAN+rVV10", "before_relaxation": {"source": "a calculated one from the Alexandria database", "space_group": "Imma", "cell": {"a": 7.359, "b": 7.924, "c": 11.094}, "sites": [["Ti", "4c", 0.25, 0.25, 0.25], ["Te", "4a", 0, 0, 0], ["Se", "8h", 0, 0.0187, 0.2501], ["Se", "8i", 0.2305, 0.25, 0.4837]]}}, "notes_on_the_results": {"notes": ["With a gap as narrow as this crystal's, r²SCAN+rVV10 can put the wrong valley lowest, as it does in Ge.", "Through its 6 Se, Ti shares edges with 2 Ti and 4 Te. Through its 6 Se, Te shares edges with 4 Ti and 2 Te.", "Another structure of this formula, one built by analogy in space group P2/m, lies 2 meV per atom above the crystal, which counts as a tie, and its volume is about 2% smaller.", "No moments survive from a start with parallel spins.", "The band gap is indirect, from the zone-boundary point k = (0, 0, 1) to Γ. The least direct gap lies at the zone-boundary point k = (0, 0, 1). Here k is in the reciprocal axes of the conventional cell.", "Spin–orbit coupling changes the gap by at most a third, and on average narrows the direct gaps by under a third of the least one, so the bands are taken not to be inverted by it.", "In r²SCAN+rVV10, a gap as narrow as this crystal's is often half the real one, or less."]}, "run_times": {"relaxation_and_ground_state": ["The learned potential PET-MAD, first guess at the structure, which DFT may not use (12 atoms): 11 s on 4 vCPUs (Intel Xeon).", "r²SCAN+rVV10 single point, 6 runs (12 atoms): from 9 s (3×3×3 k-mesh, spin-polarised) to 20 s (128 k-points) on 4 vCPUs (AMD EPYC), summing to 90 s.", "r²SCAN+rVV10 relaxation (12 atoms, 72 k-points, 6 steps): 12 s on 16 vCPUs (AMD EPYC).", "r²SCAN+rVV10 single point with band energies (12 atoms, 72 k-points, bands at 73 k-points): 14 s on 16 vCPUs (AMD EPYC).", "r²SCAN+rVV10 single point with band energies, 2 runs (12 atoms, 72 k-points): 12 s (bands at 4 k-points) and 14 s (bands at 8 k-points) on 4 vCPUs (AMD EPYC).", "r²SCAN+rVV10+SOC single point with band energies, 2 runs (12 atoms, 48 k-points): 18 s (bands at 11 k-points) and 22 s (with a search for the band edges over many further k-points) on 16 vCPUs (AMD EPYC).", "Together these used 26 vCPU-minutes."]}}